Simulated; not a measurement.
{"formula": "Mg2ScCr3S8", "space_group": "R-3m", "property": "band gap and magnetic moments under pressure", "method": {"name": "r²SCAN, from cells of slightly less and more volume with the shape and atoms relaxed, at 0 K", "program": "dft", "known_error": "In our tests of r²SCAN on nine mostly stiff crystals without moments, the gap's dE/d ln V was on average 1.0 eV from the measured one and its dE/dP 7 meV per GPa, though a soft crystal's error per GPa can be many times that, and those tests say nothing of a magnet's slopes."}, "notes": ["The remaining notes are on the crystal's structure and ground state.", "r²SCAN can choose the wrong magnetic order, or give one to a crystal that really has none."], "caution": "Some of these results are doubtful; see the notes after them.", "structure": {"cell": {"a": 7.28, "c": 17.864}, "sites": [["Mg", "6c", 0, 0, 0.3756], ["Sc", "3a", 0, 0, 0], ["Cr", "9d", 0.5, 0, 0.5], ["S", "6c", 0, 0, 0.2374], ["S", "18h", 0.1549, 0.8451, 0.0919]], "relaxed_in": "r²SCAN", "starting_structure": "a calculated one from the Materials Project"}, "values": {"gap_slope_with_pressure_meV_per_GPa": 1.7, "gap_slope_with_log_volume_eV": -0.14, "least_direct_gap_slope_with_log_volume_eV": -0.1, "log_moment_slope_with_log_volume": 0.36, "hydrostatic_bulk_modulus_GPa": 83.4}, "ground_state": {"method": "r²SCAN", "program": "dft", "energy_above_hull_meV_per_atom": 21, "band_gap_eV": 1.87, "magnetic_order": "antiferromagnetic"}, "notes_on_the_results": {"notes": ["With 2% less and more volume (steps of 0.02 in ln V), and the shape and atoms relaxed, in the same magnetic order, the pressure changes by +1.74 and −1.60 GPa, which is a bulk modulus of 83.4 GPa. Each 1% of volume changes a by 0.33% and c by 0.33%.", "The r²SCAN gap changes by +2 meV when squeezed and by −4 meV when stretched, so dE/d ln V is −0.14 eV and dE/dP is 1.7 meV per GPa.", "The least direct gap changes by +1 meV when squeezed and by −3 meV when stretched, so its dE/d ln V is −0.10 eV and its dE/dP is 1.3 meV per GPa. The two sides differ, so that slope is rough.", "The integral of the spin density's size, which is 0.74 μB per atom, changes by −0.70% when squeezed and by +0.72% when stretched, so d ln m/d ln V is 0.36.", "A slope of under 1 eV in the volume is within the method's error, so even its sign is unsure.", "The remaining notes are on the crystal's structure and ground state.", "Without a U, the gap in r²SCAN of a compound with moments on an open d shell can be several times too narrow."]}, "run_times": {"this_property": ["r²SCAN relaxation in a fixed cell, 5 runs (28 atoms, 108 k-points, spin-polarised): from 17 s (1 step) to 39 s (3 steps) on 16 vCPUs (AMD EPYC), summing to 2.6 min.", "r²SCAN single point with band energies, 3 runs (28 atoms, 108 k-points, bands at 11 k-points, spin-polarised): 15 to 25 s each on 16 vCPUs (AMD EPYC), summing to 60 s.", "Together these used 57 vCPU-minutes."]}}